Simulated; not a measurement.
{"formula": "CrSAt", "space_group": "Pmmn", "property": "refractive index and optical absorption", "method": {"name": "r²SCAN+rVV10 by independent particles, moved to HSE06's gap, without excitons, local fields, phonons or spin–orbit coupling", "program": "dft", "known_error": "In our test on PbTe, whose gap spin–orbit coupling nearly closes, this method falsely made it a solar cell of 28% efficiency."}, "notes": ["Spin–orbit coupling, which is left out, may change the gap and this spectrum.", "HSE06 can hold up moments and open a false gap in a compound that is really a metal, as many with one d electron or a mixed valence are.", "The onsets share the error of HSE06's gap. In our tests on 44 magnetic insulators of 3d metals, HSE06 missed the measured gap, mostly an edge of absorption, by 0.7 eV on average, and was usually too wide.", "Coordinates of k are in the reciprocal axes of the conventional cell.", "The remaining notes are on the crystal's structure and ground state.", "Nearly all the compounds of At from which the hull is built are copies of like elements' compounds, so a missing competing phase is likelier than usual.", "Spin–orbit coupling, left out unless a result names it, is strong in At. In our r²SCAN tests it raised four astatides' formation energies by 0.2 eV per At atom, lowered KAtF₄'s by as much, and narrowed the astatides' gaps by up to 0.9 eV.", "The ground state's two gaps alone don't show whether spin–orbit coupling has inverted the bands.", "Without a U, the gap in r²SCAN+rVV10 of a compound with moments on an open d shell can be several times too narrow.", "With spin–orbit coupling a gap in r²SCAN+rVV10 is usually too narrow, unless the bands are inverted, so it needn't be nearer the real one than the gap without.", "r²SCAN+rVV10 can choose the wrong magnetic order, or give one to a crystal that really has none."], "caution": "Some of these results are doubtful; see the notes after them.", "structure": {"origin_choice": 2, "cell": {"a": 3.753, "b": 4.711, "c": 9.075}, "sites": [["Cr", "2a", 0.25, 0.25, 0.108], ["S", "2b", 0.25, 0.75, 0.0612], ["At", "2b", 0.25, 0.75, 0.6629]], "relaxed_in": "r²SCAN+rVV10", "starting_structure": "a guess, made by putting other elements into another crystal's structure, with its cell estimated from like compounds, by learned potentials and a fit to DFT's volumes"}, "values": {"refractive_index_at_long_wavelengths": 2.99, "electronic_permittivity": 8.97, "refractive_index_at_589_nm": 3.25, "refractive_index_at_589_nm_by_polarisation": {"along a": 3.68, "along b": 2.47, "along c": 3.6}, "birefringence_at_long_wavelengths": 0.249, "birefringence_at_589_nm": 1.212, "abbe_number": null, "onset_of_direct_absorption_at_1_per_μm_eV": 1.17, "onset_above_band_gap_eV": 0.2, "onset_of_direct_absorption_at_10_per_μm_eV": 1.87, "direct_absorption_at_589_nm_per_μm": 14, "efficiency_of_an_ideal_solar_cell_0.5_μm_thick_by_direct_absorption_percent": 25.7}, "ground_state": {"method": "r²SCAN+rVV10", "program": "dft", "energy_above_hull_meV_per_atom": 23, "magnetic_order": "ferromagnetic", "kind_of_order_is_decided_in_this_method": false}, "notes_on_the_results": {"notes": ["Spin–orbit coupling takes much of r²SCAN+rVV10's gap, so this spectrum, which lacks it, may be far from the real one.", "Every transition is moved up by 0.47 eV, which makes the least direct gap 1.11 eV, as in HSE06. The band gap in HSE06 is 0.97 eV, and without phonons nothing is absorbed between the two.", "The transition across r²SCAN+rVV10's least direct gap, at the zone-boundary point k = (0, 0, 0.5), is weak: its Kane energy 2|p|²/m is 0.19 eV, as a mean over polarisations (0.00 along a, 0.58 along b and 0.00 along c). The first transition at that point whose mean Kane energy is 1 eV or more lies 0.86 eV higher.", "Some polarisation reaches 1 per μm at 1.13 eV, and at 1.49 eV all of them do, a spread of 0.36 eV. By axis, it is first reached at 1.18 eV along a, 1.13 eV along b and 1.49 eV along c.", "Up to 8 eV, the mean ε₂, smoothed by 0.1 eV, has peaks of 2.8 at 1.4 eV, 9.0 at 3.2 eV and 8.9 at 3.9 eV.", "Light of 589 nm lies above the direct gap, so the index there is the real part of a complex one, which we haven't tested and which can change fast with the wavelength. The mean index doesn't rise from 656 nm to 486, where it is 3.48 and 3.19, so it has no Abbe number.", "The mean indices, the absorption, its onsets and the efficiency are from n and k averaged over the three principal polarisations, whose permittivities are the eigenvalues of the complex tensor. The electronic permittivity is the mean of those eigenvalues in the static limit, and so needn't be the mean index squared. At 589 nm the three polarisations have indices of 2.47, 3.60 and 3.68, and coefficients 4πk/λ of 15, 9.1 and 18 per μm. Where the polarisations differ much, a real film or powder can be far from their mean, depending on its grains' size and orientation.", "Sunlight (AM1.5G) offers 49.7 mA/cm² above the band gap of 0.97 eV, of which a film 500 nm thick on a mirror, with no reflection at its front, absorbs 41.1 by direct transitions. With only the radiative loss of a perfect absorber with that gap, a film's efficiency would be 25.7%.", "In a magnet one shift for all transitions is crude, and those within an ion's own shell, which colour many such crystals, are missing. Local fields would lower the index and the absorption most for light polarised perpendicular to its layers. In our tests on four layered semiconductors, that index less the one within the layers was 0.2 to 0.6 too high, so a large birefringence may be half the real one, and a small one many times too small or of the wrong sign. With At, spin–orbit coupling could lower the edge by anything from almost nothing to about 1.2 eV, and no value from this spectrum is corrected for that. If p, d or f levels of At form a band edge, spin–orbit coupling mixes them, which can brighten a weak or forbidden transition, though not one that parity forbids, and can shrink the spread between polarisations.", "The remaining notes are on the crystal's structure and ground state.", "The magnetic order is undecided, since the lowest states are too close to rank with confidence."]}, "run_times": {"this_property": ["HSE06 single point with band energies, 2 runs (6 atoms, 64 k-points, bands at 3 k-points, spin-polarised): 33 to 37 s each on 16 vCPUs (Intel Xeon).", "PBEsol+U single point, 6 runs (6 atoms, 18 k-points, spin-polarised): 6 to 13 s each on 4 vCPUs (Intel Xeon), summing to 54 s.", "PBEsol+U search for the lowest filling of the orbitals (6 atoms, 18 k-points, spin-polarised, light settings): 35 s on 4 vCPUs (Intel Xeon).", "r²SCAN+rVV10 single point with independent-particle optics, 2 runs (6 atoms, 224 k-points, spin-polarised): 57 s (1 k-point for the optics, 20 empty bands) and 13 min (40 empty bands, k·p interpolation between the k-points) on 4 vCPUs (Intel Xeon).", "Together these used 80 vCPU-minutes."]}}